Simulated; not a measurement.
{"formula": "HfInBi2", "space_group": "R-3m", "property": "electric field gradients and quadrupole couplings", "method": {"name": "r²SCAN+rVV10", "program": "dft", "known_error": "In our tests on 74 crystals, 83 quadrupole couplings of various elements lay typically 10% from the measured ones, and within 25% four times in five, though small ones can be far off."}, "notes": ["The gradients are for atoms at rest. Vzz is the tensor's principal value of largest size. A coupling is the size of eQVzz/h, for the isotope's tabulated quadrupole moment Q (Stone, IAEA, INDC(NDS)-0833, 2021, and for Bi arXiv:2503.19488). The gradients are calculated with harder PAW data than usual, which can change the gradients at elements other than Bi by about a tenth.", "Spin–orbit coupling is left out, which can move the gradients at and beside Hf, In and Bi. In our tests it moved some heavy elements' by next to nothing, and Bi's in Bi₂Se₃ by over half."], "caution": "Some of these results are doubtful; see the notes after them.", "values": {"sites": {"Hf": {"Vzz_1e21_V_per_m2": 6.36, "asymmetry": 0.0, "isotope": "177Hf", "quadrupole_coupling_size_MHz": 519, "highest_NQR_line_MHz": 111}, "In": {"Vzz_1e21_V_per_m2": 11.2, "asymmetry": 0.0, "isotope": "115In", "quadrupole_coupling_size_MHz": 209, "highest_NQR_line_MHz": 34.8}, "Bi": {"Vzz_1e21_V_per_m2": -71.3, "asymmetry": 0.0, "Vzz_axis": "along c (towards a neighbouring In)", "isotope": "209Bi", "quadrupole_coupling_size_MHz": 728, "highest_NQR_line_MHz": 121}}}, "structure": {"cell": {"a": 3.359, "c": 34.67}, "sites": [["Hf", "3a", 0, 0, 0], ["In", "3b", 0, 0, 0.5], ["Bi", "6c", 0, 0, 0.4033]], "relaxed_in": "r²SCAN+rVV10", "starting_structure": "a calculated one from the Alexandria database"}, "ground_state": {"method": "r²SCAN+rVV10", "program": "dft", "energy_above_hull_meV_per_atom": 145, "magnetic_order": "none"}, "notes_on_the_results": {"notes": ["By Löwdin's projections, Bi's p orbital along the axis of Vzz holds 1.28 electrons, and the two across it 0.96 each on average. These counts move charge from anions to cations, so they compare only between sites with like neighbours, and to about 0.03 electron. In our tests such counts followed large changes of a gradient, but not always those of about 10%.", "At Hf and In, a coarser mesh of k-points may change the gradient by up to a quarter, or by 0.04 × 10²¹ V/m² where it is small."]}, "run_times": {"this_property": ["r²SCAN+rVV10 single point with electric field gradients, 2 runs (4 atoms, 800 eV cutoff): 34 s (3,456 k-points) and 90 s (10,816 k-points) on 16 vCPUs (Intel Xeon).", "r²SCAN+rVV10 single point (4 atoms, 2,000 k-points): 30 s on 4 vCPUs (Intel Xeon).", "Together these used 35 vCPU-minutes."]}}